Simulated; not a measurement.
{"formula": "CaMg14Cu", "space_group": "Amm2", "property": "orbital make-up of the electronic states", "method": {"name": "r²SCAN, with Löwdin's projections of the states", "program": "our DFT code", "known_error": "In our tests on 61 crystals, our DFT code and VASP agreed within 0.05 eV on a centre and 1 point on a share nine times in ten, but another choice of orbitals often changes a share by 10 to 60% of itself, and typically moves a centre by 0.1 eV, or by 0.3 for an early metal's d and 0.7 for a metal's p."}, "notes": ["Our DFT code projects the states on free atoms' orbitals, made orthogonal by Löwdin's method, and our own script averages over energy, so counts and shares are approximate.", "A shell's centre is the mean energy of the middle 80% of its filled states, over all its element's atoms, and its marks are the means around their 10% and 90% points. Its count includes its share of the bonds, so a formally empty shell has one too.", "Energies are from the Fermi level, and states are counted down to −12 eV. A shell may have gaps between its marks, so its centre is a mean and needn't be a level. Weight in a distant band can pull a mark far out, and the centre too.", "Densities of states are of both spins, and are converged to about 5%, except beside narrow peaks and in dips. Those at the Fermi level are averaged over about 0.1 eV, so beside a steep edge they take in its tail.", "The empty d shell of Ca is projected on for the shares, and not for the counts.", "The d shell of Ca is wide enough to take in part of the neighbours' states, so its weight at the Fermi level can be too high."], "caution": "Some of these results are doubtful; see the notes after them.", "values": {"filled_shells": {"Cu 3d": {"electrons_per_atom": 9.9, "centre_eV": -2.82, "lower_mark_eV": -3.1, "upper_mark_eV": -2.4}}, "states_at_the_fermi_level_per_eV_per_atom": 0.39, "mean_states_per_eV_per_atom_in_ranges_from_the_fermi_level": {"−1.5 to 0 eV": 0.41, "−0.3 to 0 eV": 0.38, "0 to 0.3 eV": 0.4, "0 to 1.5 eV": 0.45}, "shares_at_the_fermi_level_percent": {"Ca 3d": 14, "Cu 3d": 1, "the rest": 85}, "states_at_the_fermi_level_per_eV_per_atom_of_its_element": {"Ca 3d": 0.85, "Cu 3d": 0.06}}, "structure": {"cell": {"a": 10.227, "b": 6.245, "c": 11.355}, "sites": [["Ca", "2a", 0, 0, 0], ["Mg", "2b", 0.5, 0, 0.0171], ["Mg", "2b", 0.5, 0, 0.5137], ["Mg", "4c", 0.2223, 0, 0.3651], ["Mg", "4c", 0.2619, 0, 0.849], ["Mg", "4d", 0, 0.2396, 0.7482], ["Mg", "4e", 0.5, 0.2442, 0.2658], ["Mg", "8f", 0.2511, 0.2463, 0.6042], ["Cu", "2a", 0, 0, 0.5356]], "relaxed_in": "r²SCAN", "starting_structure": "a calculated one from the Alexandria database"}, "ground_state": {"method": "r²SCAN", "program": "our DFT code", "energy_above_hull_meV_per_atom": 75, "magnetic_order": "none"}, "notes_on_the_results": {"notes": ["Within 1.5 eV of the Fermi level the density of states, per eV and atom and averaged over about 0.1 eV, is highest (0.51) at +0.85 eV. Within 1.5 eV of the Fermi level it is lowest (0.37) at −0.25 eV.", "The rest of the states lies in shells that aren't named, such as most elements' outer s, or in no orbital, as between the atoms. At the Fermi level it is so large that the named shells are a poor description. Most metals' empty p shells aren't projected on, so their neighbours' counts and shares take in part of that weight.", "The remaining notes are on the crystal's structure and ground state.", "Learned potentials relaxed some other structures of this formula and put them higher, and DFT didn't calculate them, so one may still be lower."]}, "run_times": {"this_property": ["Our DFT code, r²SCAN single point with density of states, 2 runs (16 atoms, 196 k-points, 1,008-point k-mesh for the density of states): 56 s to 2.2 min each on 16 vCPUs.", "Of these, the runs added for the analysis of the shells (methods run: r²SCAN) used 36 vCPU-minutes.", "Of these, the runs added for the analysis of the Fermi level (methods run: r²SCAN) used 15 vCPU-minutes.", "A calculation may also rest on runs that weren't added for it."]}}